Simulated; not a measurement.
{"formula": "KNaOsBr6", "space_group": "P-31c", "property": "relaxed structure and formation energy", "method": {"name": "r²SCAN+rVV10", "program": "dft"}, "notes": ["A learned potential took the relaxation's first steps, and DFT finished it. No distortion of lower symmetry was looked for, except any that an order of spins or orbitals brings, so the crystal may be unstable against one.", "The values with spin–orbit coupling rest on a further run, with no atom moved and the spins started along c. All the others leave it out.", "The hull is built from a list of measured and predicted phases of these elements, in the same method. Most of those were relaxed by a learned potential and then loosely by DFT, which in a few left the potential's cell as it was.", "In our tests the cohesive energies of 22 transition metals missed by 0.4 eV per atom on average, and a compound carries its elements' errors in proportion.", "The formation energy is relative to bcc K, bcc Na, hcp Os and solid Br₂.", "Our list of phases has no other structure of this formula, so none was compared.", "Its gap is called direct or indirect in the zone of the magnetic cell, which is twice as large as the crystal's primitive cell and folds its bands.", "Without a U, the gap in r²SCAN+rVV10 of a compound with moments on an open d shell can be several times too narrow.", "The magnetic orders were compared without spin–orbit coupling, which is strong on Os, and can change which is lowest.", "r²SCAN+rVV10 can choose the wrong magnetic order, or give one to a crystal that really has none."], "caution": "Some of these results are doubtful; see the notes after them.", "values": {"formation_energy_eV_per_atom": -0.918, "energy_above_hull_meV_per_atom": 64, "cohesive_energy_eV_per_atom": 3.09, "band_gap_eV": 0.43, "gap_is_direct": false, "least_direct_gap_eV": 0.45, "density_g_per_cm3": 4.22, "volume_Å3_per_atom": 32.0, "magnetic_order": "antiferromagnetic", "kind_of_order_is_decided_in_this_method": true, "net_moment_μB_per_formula_unit": 0.0, "formation_energy_with_spin_orbit_eV_per_atom": -0.927, "band_gap_with_spin_orbit_eV": 0.44, "dimensions_of_bonding": 3, "is_polar": false, "nearest_neighbours_Å": {"Os–Br": 2.49, "Na–Br": 2.92, "K–Br": 3.2}, "neighbours": {"K": "6 Br at 3.20 Å [KBr₆ octahedron]", "Na": "6 Br at 2.92 Å [NaBr₆ octahedron, angles 73 to 97°]", "Os": "6 Br at 2.49 Å [OsBr₆ octahedron]", "Br": "1 Os at 2.49 Å, 1 Na at 2.92 Å and 1 K at 3.20 Å"}, "lowest_mixture_of_other_formulas": [{"formula": "K2OsBr6", "space_group": "I4/mmm", "share_of_atoms": 0.5, "formation_energy_eV_per_atom": -1.044, "structure_is_from": "the Materials Project"}, {"formula": "OsBr4", "space_group": "Cmmm", "share_of_atoms": 0.278, "formation_energy_eV_per_atom": -0.218, "structure_is_by_analogy": true}, {"formula": "NaBr", "space_group": "Fm-3m", "share_of_atoms": 0.222, "formation_energy_eV_per_atom": -1.8, "structure_is_from": "the Materials Project"}], "energy_above_that_mixture_meV_per_atom": 64}, "structure": {"cell": {"a": 7.178, "c": 12.91}, "sites": [["K", "2b", 0, 0, 0], ["Na", "2c", "1/3", "2/3", 0.25], ["Os", "2d", "2/3", "1/3", 0.25], ["Br", "12i", 0.0446, 0.391, 0.6375]], "relaxed_in": "r²SCAN+rVV10", "before_relaxation": {"source": "a calculated one from the Alexandria database", "space_group": "P-31c", "cell": {"a": 7.322, "c": 13.592}, "sites": [["K", "2b", 0, 0, 0], ["Na", "2c", "1/3", "2/3", 0.25], ["Os", "2d", "2/3", "1/3", 0.25], ["Br", "12i", 0.0484, 0.3939, 0.6426]]}}, "notes_on_the_results": {"notes": ["Through its 6 Br, Na shares edges with 3 Os. Through its 6 Br, Os shares edges with 3 Na. That count leaves out K.", "In its magnetic order, a distortion strains the crystal by up to 0.6% and shifts atoms by up to 0.05 Å, which is averaged out in the structure that is given.", "By the formula's charges, its Os has four 5d electrons, and in an octahedron spin–orbit coupling usually leaves such an ion with no moment (J = 0). So the real crystal may well have no moments on Os, and no order of them. In our tests K₂OsBr₆ and Ba₂YIrO₆ kept their moments even with the coupling, though both are really non-magnetic (Warzanowski et al., doi:10.1103/PhysRevB.108.125120, 2023; and Hammerath et al., arXiv:1707.06027, 2017)."], "on_the_method": {"known_error": "On compounds with a large volume per atom in our tests, it missed measured formation enthalpies by 0.06 eV per atom and volumes by 1.7% on average. Its competing phases and elements may have used any of our builds. Put on one zero, their energies agreed within 0.13 meV per atom in nine of ten, but about one magnetic run in fifty ended in another state."}}, "run_times": {"relaxation_and_ground_state": ["The learned potential PET-MAD, first guess at the structure, which DFT may not use (18 atoms): 15 s on 4 vCPUs (AMD EPYC).", "r²SCAN+rVV10 single point, 13 runs (spin-polarised): from 11 s (18 atoms, 75 k-points) to 90 s (36 atoms, 32 k-points, light settings) on 16 vCPUs, summing to 8.4 min.", "r²SCAN+rVV10 single point (18 atoms, 48 k-points, light settings): 14 s on 4 vCPUs (Intel Xeon).", "r²SCAN+rVV10 relaxation, 3 runs (spin-polarised): from 23 s (18 atoms, 48 k-points, 5 steps) to 2.1 min (36 atoms, 45 k-points, 2 steps) on 16 vCPUs (Intel Xeon), summing to 4.0 min.", "r²SCAN+rVV10 single point (18 atoms, 48 k-points, spin-polarised, light settings): 23 s on 16 vCPUs (Intel Xeon).", "r²SCAN+rVV10 single point with band energies, 3 runs (36 atoms, spin-polarised): from 55 s (12 k-points, bands at 12 k-points) to 3.0 min (45 k-points, bands at 69 k-points) on 16 vCPUs (Intel Xeon), summing to 4.8 min.", "r²SCAN+rVV10+SOC single point with band energies (36 atoms, 12 k-points, bands at 12 k-points): 2.8 min on 16 vCPUs (Intel Xeon).", "Together these used 5.5 vCPU-hours."]}}